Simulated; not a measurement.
{"formula": "RbGa3(SeO3)2F6", "space_group": "P6_3mc", "property": "refractive index and optical absorption", "method": {"name": "r²SCAN by independent particles, moved to HSE06's gap, without excitons, local fields, phonons or spin–orbit coupling", "program": "dft", "known_error": "In our tests on 54 crystals with direct gaps over 1.2 eV, it missed the refractive index measured below the gap by 3% on average, while Abbe numbers were about a quarter too high, and absorption near the edge was often only half the measured."}, "notes": ["The onsets share the error of HSE06's gap. In our tests on 19 crystals other than halides to which it gave over 6 eV, HSE06 missed the measured gap, mostly an edge of absorption, by 0.65 eV on average, and was usually too narrow.", "The remaining notes are on the crystal's structure and ground state.", "The gap in r²SCAN is typically 20 to 30% too narrow, by our tests."], "values": {"refractive_index_at_long_wavelengths": 1.62, "electronic_permittivity": 2.62, "refractive_index_at_589_nm": 1.64, "refractive_index_at_589_nm_by_polarisation": {"across c": 1.66, "along c": 1.58}, "birefringence_at_long_wavelengths": 0.072, "birefringence_at_589_nm": 0.077, "abbe_number": 53, "onset_of_direct_absorption_at_1_per_μm_eV": 7.03, "onset_above_band_gap_eV": 0.07, "onset_of_direct_absorption_at_10_per_μm_eV": 7.1, "direct_absorption_at_589_nm_per_μm": 0, "efficiency_of_an_ideal_solar_cell_0.5_μm_thick_by_direct_absorption_percent": 0.0}, "structure": {"cell": {"a": 7.181, "c": 11.737}, "sites": [["Rb", "2b", "1/3", "2/3", 0.0051], ["Ga", "6c", 0.1662, 0.8338, 0.305], ["Se", "2a", 0, 0, 0.0891], ["Se", "2b", "1/3", "2/3", 0.5224], ["O", "6c", 0.1244, 0.8756, 0.1507], ["O", "6c", 0.2092, 0.7908, 0.4615], ["F", "6c", 0.1283, 0.8717, 0.8457], ["F", "6c", 0.46, 0.54, 0.2679]], "relaxed_in": "r²SCAN", "starting_structure": "a measured one from the Crystallography Open Database"}, "ground_state": {"method": "r²SCAN", "program": "dft", "energy_above_hull_meV_per_atom": 0, "magnetic_order": "none"}, "notes_on_the_results": {"notes": ["Every transition is moved up by 1.14 eV, which makes the least direct gap 6.99 eV, as in HSE06. The band gap in HSE06 is 6.95 eV, and without phonons nothing is absorbed between the two.", "The transition across r²SCAN's least direct gap, at Γ, is forbidden or nearly so: its Kane energy 2|p|²/m is under 0.01 eV. The first transition at that point whose mean Kane energy is 1 eV or more lies 0.28 eV higher.", "The polarisations' onsets lie close together: their spread, from where one reaches 1 per μm to where all do, is 0.03 eV.", "Up to 14 eV, the mean ε₂, smoothed by 0.1 eV, has peaks of 3.4 at 7.4 eV, 2.1 at 9.3 eV, 2.4 at 12.1 eV and 2.4 at 13.0 eV."]}, "run_times": {"this_property": ["HSE06 single point with band energies (36 atoms, 18 k-points, bands at 3 k-points): 83 s on 16 vCPUs (AMD EPYC).", "r²SCAN single point with independent-particle optics (36 atoms, 48 k-points, 276 bands, k·p interpolation between the k-points): 2.5 min on 4 vCPUs (AMD EPYC).", "r²SCAN single point with independent-particle optics (36 atoms, 48 k-points, 1 k-point for the optics, 76 empty bands): 59 s on 4 vCPUs (AMD EPYC).", "Together these used 36 vCPU-minutes."]}}